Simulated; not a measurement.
{"formula": "La3RhSi2", "space_group": "Pnma", "property": "electric field gradients and quadrupole couplings", "method": {"name": "r²SCAN", "program": "dft", "known_error": "In our tests on 74 crystals, 83 quadrupole couplings of various elements lay typically 10% from the measured ones, and within 25% four times in five, though small ones can be far off."}, "notes": ["The gradients are for atoms at rest. Vzz is the tensor's principal value of largest size. A coupling is the size of eQVzz/h, for the isotope's tabulated quadrupole moment Q (Stone, IAEA, INDC(NDS)-0833, 2021). A site's number counts its element's sites in the structure's order."], "caution": "Some of these results are doubtful; see the notes after them.", "values": {"sites": {"La1": {"Vzz_1e21_V_per_m2": 9.7, "asymmetry": 0.47, "Vzz_axis": "at 36° to its shortest bond (to Rh)", "isotope": "139La", "quadrupole_coupling_size_MHz": 48.3, "highest_NQR_line_MHz": 10.1}, "La2": {"Vzz_1e21_V_per_m2": -12.0, "asymmetry": 0.38, "Vzz_axis": "towards a neighbouring Si", "isotope": "139La", "quadrupole_coupling_size_MHz": 59.9, "highest_NQR_line_MHz": 12.7}, "La3": {"Vzz_1e21_V_per_m2": 19.8, "asymmetry": 0.04, "Vzz_axis": "towards a neighbouring Si", "isotope": "139La", "quadrupole_coupling_size_MHz": 98.8, "highest_NQR_line_MHz": 21.2}, "Rh": {"Vzz_1e21_V_per_m2": 22.3, "asymmetry": 0.25}, "Si1": {"Vzz_1e21_V_per_m2": 1.5, "asymmetry": 0.93}, "Si2": {"Vzz_1e21_V_per_m2": 1.13, "asymmetry": 0.24}}}, "structure": {"cell": {"a": 12.226, "b": 4.41, "c": 11.64}, "sites": [["La", "4c", 0.0561, 0.25, 0.1244], ["La", "4c", 0.2209, 0.25, 0.7997], ["La", "4c", 0.3817, 0.25, 0.0534], ["Rh", "4c", 0.1275, 0.25, 0.3599], ["Si", "4c", 0.2998, 0.25, 0.4922], ["Si", "4c", 0.4773, 0.25, 0.8133]], "relaxed_in": "r²SCAN", "starting_structure": "a calculated one from the Alexandria database"}, "ground_state": {"method": "r²SCAN", "program": "dft", "energy_above_hull_meV_per_atom": 0, "magnetic_order": "none"}, "notes_on_the_results": {"notes": ["At Rh, Si1 and Si2, a coarser mesh of k-points may change the gradient by up to a quarter, or by 0.04 × 10²¹ V/m² where it is small.", "Where the asymmetry is near 1, Vzz's sign and axis say little."]}, "run_times": {"this_property": ["r²SCAN single point with electric field gradients, 2 runs (24 atoms): 20 s (144 k-points) and 42 s (320 k-points) on 16 vCPUs (Intel Xeon)."]}}